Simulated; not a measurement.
{"formula": "Rb2OsO2F4", "space_group": "C2/m", "property": "band gap", "method": {"name": "HSE06, without phonons or spin–orbit coupling, but for the values that name the coupling", "program": "dft", "known_error": "In our tests on 13 compounds of Ru, Rh or Os without moments, to which it gave under 2.3 eV, HSE06's gap was always wider than the measured one, by 0.35 eV on average."}, "notes": ["If this gap lies between the filled and the empty d levels of Os, excitations within that shell can absorb light far below it.", "The change that spin–orbit coupling makes to the gap is from HSE06 made self-consistent with it.", "Coordinates of k are in the reciprocal axes of the conventional cell."], "structure": {"cell": {"a": 10.119, "b": 6.112, "c": 4.769, "beta": 90.84}, "sites": [["Rb", "4i", 0.3365, 0, 0.7024], ["Os", "2a", 0, 0, 0], ["O", "4i", 0.1343, 0, 0.2306], ["F", "8j", 0.0844, 0.2401, 0.7875]], "relaxed_in": "r²SCAN", "starting_structure": "a calculated one, made by putting other elements into a structure from the Materials Project or the Crystallography Open Database and relaxing it with the learned potential PET-OMat"}, "values": {"band_gap_eV": 3.19, "gap_type": "direct", "valence_top_at": "zone-boundary point k = (0.5, 0.5, −0.5)", "conduction_bottom_at": "zone-boundary point k = (0.5, 0.5, −0.5)", "least_direct_gap_eV": 3.19, "band_gap_with_spin_orbit_eV": 3.18, "least_direct_gap_with_spin_orbit_eV": 3.18}, "ground_state": {"method": "r²SCAN", "program": "dft", "energy_above_hull_meV_per_atom": 0, "band_gap_eV": 1.65, "band_gap_with_spin_orbit_eV": 1.64, "magnetic_order": "none"}, "notes_on_the_results": {"notes": ["The valence bands are as high at a point near k = (0, 0.47, 0.33), to within 0.01 eV."]}, "run_times": {"this_property": ["HSE06 single point with band energies, 2 runs (9 atoms, bands at 1 k-point): 11 s (64 k-points) and 13 s (36 k-points) on 16 vCPUs (Intel Xeon).", "HSE06+SOC single point with band energies (9 atoms, 36 k-points, bands at 1 k-point): 57 s on 16 vCPUs (Intel Xeon).", "Together these used 22 vCPU-minutes."]}}